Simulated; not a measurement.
{"formula": "Sr2Au4In5", "space_group": "Immm", "property": "plasma frequency and Fermi velocity", "method": {"name": "r²SCAN", "program": "The DFT code and BoltzTraP2 26.3.1", "known_error": "In our tests on 28 metals, its plasma frequencies missed the measured ones by 13% in the median and were mostly too high, most of all in the magnets Fe and FeSn, at 1.7 and 2.6 times the measured."}, "notes": ["BoltzTraP2 interpolated the bands from 2272 irreducible k-points. The sums over the Fermi surface are at 300 K, without spin–orbit coupling. The plasma frequency is Drude's, unscreened. All electrons are taken to have one mean free path λ, which isn't calculated. Correlations that make electrons heavier are left out."], "values": {"plasma_frequency_eV": 4.72, "rms_fermi_velocity_1e5_m_per_s": 7.53, "resistivity_times_mean_free_path_1e-16_ohm_m2": 17.6, "lowest_plasma_frequency_eV": 4.53, "highest_plasma_frequency_eV": 4.96, "resistivity_times_mean_free_path_along_best_axis_1e-16_ohm_m2": 17.1, "resistivity_times_mean_free_path_along_worst_axis_1e-16_ohm_m2": 18.0}, "structure": {"cell": {"a": 6.101, "b": 9.278, "c": 9.431}, "sites": [["Sr", "4i", 0, 0, 0.2183], ["Au", "8l", 0, 0.3372, 0.2518], ["In", "2b", 0, 0.5, 0.5], ["In", "8n", 0.2508, 0.3148, 0]], "relaxed_in": "r²SCAN", "starting_structure": "a calculated one from the Alexandria database"}, "ground_state": {"method": "r²SCAN", "program": "dft", "energy_above_hull_meV_per_atom": 108, "magnetic_order": "none"}, "notes_on_the_results": {"notes": ["The plasma frequency is 4.96 eV along c, 4.66 along a and 4.53 along b, with a root mean square of 4.72. On their own k-mesh, these sums have 0.36 states per eV and atom at the Fermi level.", "The resistivity times λ is 17.1 × 10⁻¹⁶ Ω m² along c, 17.7 along b and 18.0 along a, with a harmonic mean of 17.6."]}, "run_times": {"this_property": ["r²SCAN single point with band energies, 10 runs (11 atoms, 180 k-points): from 11 s (bands at 54 k-points) to 76 s (bands at 1,136 k-points) on 16 vCPUs, summing to 5.8 min.", "BoltzTraP2, band interpolation and Boltzmann transport, 5 runs (11 atoms, 8 bands): from 7 s (54 irreducible k-points) to 38 s (2,272 irreducible k-points) on 4 vCPUs (AMD EPYC), summing to 71 s.", "Together these used 97 vCPU-minutes."]}}